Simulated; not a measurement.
{"formula": "Ti3Zn7", "space_group": "C2/m", "property": "Bader charges", "method": {"name": "r²SCAN, with Bader's analysis of the density", "program": "our DFT code", "known_error": "In our tests on over 100 crystals, our DFT code's and VASP's mean charges of an element differed by 0.01 e in the median, and by about 0.3 e at most, in perchlorates, where our DFT code's match a calculation with all the electrons."}, "notes": ["Sites are numbered by element in the order of the structure's list, and are given only where an element's atoms differ by 0.05 e or more.", "A Bader charge is not an oxidation state: in a salt it's usually smaller, and in an alloy it also counts how the atoms share the space.", "Our own script averages the atoms' charges, and gives any maximum of the density on a bond between two like atoms of a non-metal or metalloid to those atoms.", "Electrons between the atoms, as in an electride, count as an atom's unless the density has a maximum there."], "caution": "The crystal's structure or ground state is in some doubt; see the notes after the results.", "values": {"mean_charges_e": {"Ti": 1.14, "Zn": -0.49}, "charges_of_unlike_sites_e": {"Ti1": 1.24, "Ti2": 1.09, "Zn1": -0.46, "Zn2": -0.66, "Zn3": -0.3, "Zn4": -0.52}, "mean_basin_volumes_Å3": {"Ti": 11.6, "Zn": 16.0}}, "structure": {"cell": {"a": 13.98, "b": 4.025, "c": 5.486, "beta": 107.71}, "sites": [["Ti", "2a", 0, 0, 0], ["Ti", "4i", 0.2038, 0, 0.6148], ["Zn", "2c", 0, 0, 0.5], ["Zn", "4i", 0.1981, 0, 0.1052], ["Zn", "4i", 0.393, 0, 0.1693], ["Zn", "4i", 0.4077, 0, 0.6786]], "relaxed_in": "r²SCAN", "starting_structure": "a calculated one from the Alexandria database"}, "ground_state": {"method": "r²SCAN", "program": "our DFT code", "energy_above_hull_meV_per_atom": 70, "magnetic_order": "ferrimagnetic", "kind_of_order_is_decided_in_this_method": false}, "notes_on_the_results": {"notes": ["The remaining notes are on the crystal's structure and ground state.", "The magnetic order is undecided, since the lowest states are too close to rank with confidence. DFT often gives a metal weak moments that the real one lacks, so this one's may not be real."]}, "run_times": {"this_property": ["Our DFT code, r²SCAN single point with Bader charges (10 atoms, 768 k-points, spin-polarised): 71 s on 16 vCPUs (AMD EPYC)."]}}